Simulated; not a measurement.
{"film": "amorphous In–Zn oxide (In:Zn = 1:3)", "defect": "one added H", "method": "Plane-wave PAW DFT in VASP 6.6.1, with the potentials In_d, Ga_d_GW, Zn, O and H, at 450 eV, in a periodic amorphous cell of about 72 metal atoms, made self-consistent at the one k-point (¼, ¼, ¼). Each run begins with a rough one in PBEsol, which in a charged cell gives a BRMIX warning, as it starts from neutral atoms. Every run is a single point at a structure that r²SCAN relaxed in our DFT code, in a cell that a learned potential had quenched. A defect's structure is a minimum from a search about one site. It needn't be the lowest there, nor its charge the stable one. The cell has one defect for about 100 O, and a uniform background cancels any charge. Its O are matched to the perfect film's by the least movement, which also names any vacant site, and a distance from the defect is from the nearest of that site and its H. r²SCAN and LAK are meta-GGAs, and HSE06 is a screened hybrid. A shift is a core electron's binding energy, as XPS sees it, less its element's mean in the perfect cell. An initial-state shift has no hole, and is that of the depth of r²SCAN's 1s level, for the metals too. A shift with the hole comes from the cost in total energy of taking an electron from one atom's O 1s, In 3d, Ga 2p or Zn 2p shell and out of the cell, while the valence electrons relax, without spin, and the atoms and the other core electrons are held. That cost less the 1s level's depth is set against its mean over eight O, or two atoms of that metal, drawn at random from the perfect cell, and the difference is added to the initial-state shift. A defect's cell is aligned with the perfect one on the levels of the half of the atoms that lie furthest from the defect. The atoms described are any hydroxyl's O, the nearest metal to any H on metal and, where electrons are trapped, the nearby metal or pair of metals whose spheres gain most s electrons in r²SCAN. Beside an H, those must also match the metals that hold the electrons in our DFT code. If that leaves no O or no metal, the most changed one is added, which is that within 4 Å whose 1s level the defect moves most, up or down. In, Ga and Zn count as bonded to O within 2.65, 2.35 and 2.5 Å, and to H within 2.45, 2.2 and 2.25, and H to O within 1.3.", "film's_making": "The film is modelled by 7 cubic, periodic and stoichiometric cells of 153 atoms, with no surface and no hydrogen of their own. A learned potential cooled each from a melt, at 30 K/ps from 1,900 to 700 K, at no pressure. Most compositions were cooled more slowly, but those like this one then tend to crystallise. 3 more of this film's cells were dropped for beginning to crystallise. r²SCAN relaxed the cells to zero pressure, though a cube keeps a shear stress of about 1 GPa, and aged them: it put a vacancy (neutral, and +2) or a proton at each O, or a hydride beside each metal atom, relaxed, undid that and relaxed again, and kept any form that was over 0.04 eV lower with no O–O or metal–metal bond. A wider search can still find lower ones. A sputtered or ALD film isn't made so, and its structure may differ.", "known_errors": "An initial-state shift can have the wrong sign beside a defect: in our first 450 or so defects, r²SCAN's hole added 0.4 to 1.0 eV at a hydroxyl, and took 0.3 to 1.0 eV from a metal with trapped electrons, 0.2 ± 0.1 from a hydride's metal and 0.1 ± 0.2 from an O beside a vacancy. Beside a charged defect that was alone, with no free carriers, the shifts would be roughly 0.2 eV higher for each positive charge and lower for each negative one, which can be 100% of them, and that isn't added. The few drawn atoms leave the zero of the shifts with a hole unsure by about 0.04 eV, or 8% of a shift of 0.5 eV. In five defects' cells, a cutoff of 600 eV or four k-points moved r²SCAN's shifts by at most 0.01 eV, or 2% of their mean size. Between gases, such shifts were within about 5% of those of PySCF with all electrons, though each metal had only two or three gases. No larger cell was tried, and no second code has repeated a film.", "lab_check": "Against hydroxyls' measured O 1s shifts in eight crystalline hydroxides and oxyhydroxides, r²SCAN's were 14% (0.16 eV) off on average, mostly too small, which passes our bar of 25%. LAK's and HSE06's were 12% off. In amorphous InGaZnO₄, ZnGa₂O₄ and ZnAl₂O₄, seven separations of O 1s from a metal's line, less the same in that metal's own oxide, were 92% (0.23 eV) off in r²SCAN, which misses that bar, though the sources themselves scatter by 0.1 to 0.3 eV. The shifts of metal–metal bonds in GaSe and InSe had the right sign and were 33% too small, but are too few for a test. No shift at a vacancy or a hydride was checked.", "series": "XPS shifts: added H atoms in amorphous In–Zn oxide (In:Zn = 1:3)", "cell": {"name": "cell 2, site 130", "atoms_with_no_defect": "In18 Zn54 O81", "side_Å": 12.27, "film's_density_g/cm³": 6.03}, "charge": "+1", "hydrogen_is": "a hydroxyl", "atoms_within_4_Å_of_the_defect_or_described_below,_by_their_numbers_in_this_cell,_xyz_in_Å": "H 153: 0.00 0.00 0.00; O 118: 0.63 -0.58 -0.47; O 146: -0.34 2.06 -0.22; Zn 52: 1.28 -0.96 1.56; Zn 33: 0.51 1.18 -1.89; O 139: 0.65 0.76 2.15; O 88: -2.29 0.09 1.13; In 14: -2.29 1.26 -0.60; In 13: -0.35 -2.30 -1.53; Zn 67: 1.30 2.30 1.12; O 127: -1.43 0.71 -2.47; Zn 54: -1.22 0.52 2.72; Zn 26: -1.84 -1.92 1.50; O 116: 0.18 -2.52 1.92; O 130: -1.97 -2.56 -0.32; Zn 21: 3.23 0.26 -0.95; O 76: 3.04 1.54 0.50; O 121: 2.22 0.79 -2.82; O 101: 0.17 -1.65 -3.41; O 106: 1.19 -3.52 -0.91; Zn 37: 2.07 -1.15 -3.19; O 103: 3.11 -0.95 2.29", "about_this_form": ["A wider search in r²SCAN has since found a lower form at this site and charge."], "atoms": [{"line": "O 1s of atom 118", "is": "a hydroxyl's O", "neighbours_(and_how_many_O_each_metal_has)": "Zn at 2.16 Å (4 O), In at 2.25 Å (5 O), Zn at 2.26 Å (5 O); H at 0.974 Å", "from_the_defect_Å": 0.97, "in_the_perfect_film": "Zn at 2.00 Å (4 O), Zn at 2.01 Å (5 O), In at 2.17 Å (5 O), Zn at 2.20 Å (5 O)", "moved_from_there_Å": 0.38, "initial-state_shift_in_r²SCAN_eV": 0.9, "of_which_the_change_from_the_perfect_film_eV": 1.11, "shift_with_the_hole_eV": {"r²SCAN": 1.52, "LAK": 1.69, "HSE06": 1.54}}, {"line": "Zn 2p of atom 52", "is": "the most changed metal within 4 Å", "neighbours": "O at 1.93, 1.95, 1.97 and 2.16 Å; nearest metal Zn at 2.98 Å", "from_the_defect_Å": 2.23, "in_the_perfect_film": "O at 1.93, 2.00, 2.00 and 2.06 Å; nearest metal Zn at 3.07 Å", "moved_from_there_Å": 0.29, "initial-state_shift_in_r²SCAN_eV": 0.01, "of_which_the_change_from_the_perfect_film_eV": 0.34, "shift_with_the_hole_eV": {"r²SCAN": 0.12, "LAK": 0.14, "HSE06": 0.12}}], "other_atoms_within_4_Å": {"columns": "the atom (and its neighbours), its distance from the defect in Å, its initial-state shift in r²SCAN, and the change in that from the perfect film, in eV", "rows": ["O 146 (In2Zn2) 2.10 -0.17 0.17", "Zn 33 (5 O) 2.28 0.05 0.18", "O 139 (Zn4) 2.38 -0.58 0.12", "O 88 (InZn3) 2.56 0.04 0.06", "In 14 (5 O) 2.68 0.22 0.09", "In 13 (5 O) 2.78 0.00 0.03", "Zn 67 (5 O) 2.87 -0.22 0.08", "O 127 (In2Zn2) 2.94 0.02 0.05", "Zn 54 (4 O) 3.03 -0.13 0.07", "Zn 26 (5 O) 3.05 0.09 0.08", "O 116 (InZn3) 3.18 -0.05 0.06", "O 130 (InZn3) 3.25 0.41 0.02", "Zn 21 (4 O, was 5 O) 3.37 0.47 0.20", "O 76 (Zn4) 3.44 0.24 0.13", "O 121 (InZn4) 3.68 0.10 0.24", "O 101 (In2Zn2) 3.79 0.14 0.08", "O 106 (InZn3) 3.83 0.16 0.05", "Zn 37 (4 O) 3.97 0.08 0.12", "O 103 (Zn4) 3.97 0.47 0.16"]}, "initial-state_shifts_in_r²SCAN_of_the_cell's_80_O_other_than_a_hydroxyl's": {"mean_change_from_the_perfect_film_of_the_11_within_4_Å_eV": 0.1, "greatest_eV": {"here": 0.67, "at_the_same_sites_in_the_perfect_film": 0.61}, "number_over_+0.8_eV": {"here": 0, "at_the_same_sites_in_the_perfect_film": 0}}, "rough_addition_to_the_shifts_beside_the_defect_if_it_were_alone,_with_no_background_or_free_carriers,_as_a_point_charge_in_the_film's_calculated_static_permittivity_eV": 0.2, "mean_seconds_for_one_hole_on_16_vCPUs,_with_the_last_two_starting_from_r²SCAN's_orbitals": {"the start in PBEsol": 140, "r²SCAN": 260, "LAK": 426, "HSE06": 1340}, "run_times": ["r²SCAN ground state, with core levels and field gradients, in VASP, 2 runs (153 to 154 atoms): 330 to 491 s each on 16 vCPUs (AMD EPYC, Intel Xeon).", "single points with a core hole in r²SCAN, then LAK, then HSE06, in VASP, 2 runs (154 atoms): 1,950 to 2,382 s each on 16 vCPUs (AMD EPYC, Intel Xeon).", "LAK ground state, with core levels and field gradients, in VASP (154 atoms): 516 s on 16 vCPUs (AMD EPYC).", "HSE06 ground state, with core levels and field gradients, in VASP (154 atoms): 2,186 s on 16 vCPUs (AMD EPYC)."]}